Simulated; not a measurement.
{"formula": "TaOBrCl2", "space_group": "C2/m", "property": "refractive index and optical absorption", "method": {"name": "r²SCAN+rVV10 by independent particles, moved to HSE06's gap, without excitons, local fields, phonons or spin–orbit coupling", "program": "dft", "known_error": "In our tests on 54 crystals with direct gaps over 1.2 eV, it missed the refractive index measured below the gap by 3% on average, while Abbe numbers were about a quarter too high, and absorption near the edge was often only half the measured."}, "notes": ["Local fields would lower the index and the absorption most for light polarised perpendicular to its chains.", "The onsets share the error of HSE06's gap. In our tests on 25 oxides of early transition metals to which it gave 2 to 4 eV, HSE06 missed the measured gap, mostly an edge of absorption, by 0.4 eV on average, and was usually too wide.", "The remaining notes are on the crystal's structure and ground state.", "The gap of a halide in r²SCAN+rVV10 is typically 25 to 35% too narrow, by our tests."], "caution": "Some of these results are doubtful; see the notes after them.", "values": {"refractive_index_at_long_wavelengths": 2.11, "electronic_permittivity": 4.44, "refractive_index_at_589_nm": 2.21, "refractive_index_at_589_nm_by_polarisation": {"at 41° from a": 2.14, "along b": 2.17, "at 15° from c": 2.31}, "birefringence_at_long_wavelengths": 0.129, "birefringence_at_589_nm": 0.172, "abbe_number": 15, "onset_of_direct_absorption_at_1_per_μm_eV": 3.83, "onset_above_band_gap_eV": 0.09, "onset_of_direct_absorption_at_10_per_μm_eV": 3.88, "direct_absorption_at_589_nm_per_μm": 0, "efficiency_of_an_ideal_solar_cell_0.5_μm_thick_by_direct_absorption_percent": 0.2}, "structure": {"cell": {"a": 12.675, "b": 3.799, "c": 10.982, "beta": 116.68}, "sites": [["Ta", "4i", 0.1173, 0, 0.1906], ["O", "4i", 0.3974, 0, 0.8299], ["Br", "4i", 0.0976, 0, 0.4004], ["Cl", "4i", 0.106, 0, 0.9529], ["Cl", "4i", 0.3176, 0, 0.2779]], "relaxed_in": "r²SCAN+rVV10", "starting_structure": "a calculated one from the Open Quantum Materials Database"}, "ground_state": {"method": "r²SCAN+rVV10", "program": "dft", "energy_above_hull_meV_per_atom": 0, "magnetic_order": "none"}, "notes_on_the_results": {"notes": ["Every transition is moved up by 0.70 eV, which makes the least direct gap 3.83 eV, as in HSE06. The band gap in HSE06 is 3.75 eV, and without phonons nothing is absorbed between the two.", "The transition across r²SCAN+rVV10's least direct gap, at Γ, is forbidden or nearly so: its Kane energy 2|p|²/m is under 0.01 eV. The first transition at that point whose mean Kane energy is 1 eV or more lies 0.33 eV higher. But absorption is strong just above that gap, so the transition across the least direct gap doesn't describe the edge.", "The polarisations' onsets lie close together: their spread, from where one reaches 1 per μm to where all do, is 0.06 eV.", "Up to 11 eV, the mean ε₂, smoothed by 0.1 eV, has peaks of 7.1 at 4.6 eV, 5.2 at 5.2 eV and 3.8 at 7.8 eV.", "Spin–orbit coupling, which is left out, narrows the least direct gap by 0.10 eV, and may move the onsets by as much."]}, "run_times": {"this_property": ["HSE06 single point with band energies (10 atoms, 30 k-points, bands at 5 k-points): 11 s on 16 vCPUs (Intel Xeon).", "r²SCAN+rVV10 single point with independent-particle optics (10 atoms, 80 k-points, 40-point k-mesh for the optics, 94 bands, k·p interpolation between the k-points): 75 s on 4 vCPUs (Intel Xeon).", "r²SCAN+rVV10 single point with independent-particle optics (10 atoms, 80 k-points, 1 k-point for the optics, 30 empty bands): 42 s on 4 vCPUs (Intel Xeon).", "Together these used 11 vCPU-minutes."]}}